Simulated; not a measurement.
{"formula": "Rb2Ce2CdSe6", "space_group": "C2/m", "property": "effective masses", "method": {"name": "r²SCAN+rVV10 without spin–orbit coupling or phonons, as the bare bands' conductivity masses, averaged over each edge's carriers at 300 K", "program": "The DFT code and BoltzTraP2 26.3.1"}, "notes": ["A carrier's mass is the harmonic mean over directions.", "The distance to the next band is the least at one k-point, among the states within 0.1 eV of the edge.", "A density-of-states mass gives the effective density of states at 300 K, and can lie under the conductivity mass where a band isn't parabolic.", "Values are capped at 50 mₑ. A heavier mass is only rough, and the interpolation's noise can make it far too light.", "Coordinates of k are in the reciprocal axes of the conventional cell.", "The remaining notes are on the crystal's structure and ground state.", "r²SCAN leaves the 4f electron of trivalent Ce at the Fermi level, which can make an insulator a metal. A partly filled 4f shell has several states in r²SCAN, and a calculation can end in one that is up to 0.1 eV per atom above the lowest.", "The gap in r²SCAN+rVV10 is typically 20 to 30% too narrow, by our tests."], "caution": "Some of these results are doubtful; see the notes after them.", "structure": {"cell": {"a": 7.183, "b": 12.493, "c": 8.389, "beta": 106.04}, "sites": [["Rb", "4g", 0, 0.1628, 0], ["Ce", "4h", 0, 0.3336, 0.5], ["Cd", "2c", 0, 0, 0.5], ["Se", "4i", 0.2715, 0, 0.3069], ["Se", "8j", 0.2327, 0.1696, 0.6952]], "relaxed_in": "r²SCAN+rVV10", "starting_structure": "a calculated one from the Alexandria database"}, "values": {"electron_mass_mₑ": "over 50", "electron_masses_by_direction_mₑ": {"along a": "over 50", "along b": "over 50", "normal to the ab plane": "over 50"}, "electron_density_of_states_mass_mₑ": 26, "effective_density_of_conduction_states_at_300_K_per_cm3": 3.3e+21, "conduction_bottom_at": "zone-boundary point k = (0, 0, 0.5)", "distance_to_the_next_conduction_band_eV": 0.0, "hole_mass_mₑ": 3.5, "hole_masses_by_direction_mₑ": {"along b": 1.9, "at 5° from a": 3.3, "at 5° from the normal to the ab plane": 23}, "hole_density_of_states_mass_mₑ": 6.8, "effective_density_of_valence_states_at_300_K_per_cm3": 4.5e+20, "valence_top_at": "zone-boundary point k = (0.5, 0.5, −0.5)", "distance_to_the_next_valence_band_eV": 0.0}, "ground_state": {"method": "r²SCAN+rVV10", "program": "dft", "energy_above_hull_meV_per_atom": 79, "magnetic_order": "none"}, "notes_on_the_results": {"notes": ["Electrons, whose edge lies at the zone-boundary point k = (0, 0, 0.5): 72 mₑ along a, 72 along b and 5000 normal to the ab plane, with a harmonic mean of 110. Their density-of-states mass, with all bands and valleys, is 26.1 mₑ. At the edge's own wavevector, the next band lies 0.07 eV higher. Among the states within 0.1 eV of the edge, that vertical distance falls to zero.", "The conduction band may be cerium's 4f, which r²SCAN misplaces.", "The remaining notes are on the crystal's structure and ground state.", "Its Ce comes out tetravalent, with no moment, which is doubtful in a compound without N, O, F or Cl: in our tests Ce was trivalent in all 30 such compounds that had a gap and a measured structure, though most of their formulas ask for that. So the real crystal, if it exists, may have moments on Ce, and then a narrower gap or none, whatever the method's usual error."], "on_the_method": {"known_error": "We have no test on bands as narrow as its electrons' and holes', whose masses depend strongly on the functional, and whose real carriers often hop as small polarons."}}, "run_times": {"this_property": ["r²SCAN+rVV10 single point with band energies, 5 runs (11 atoms, 30 k-points): from 13 s (bands at 55 k-points) to 37 s (bands at 320 k-points) on 16 vCPUs (Intel Xeon), summing to 2.3 min.", "BoltzTraP2, band interpolation and Boltzmann transport (11 atoms, 16 bands, 572 irreducible k-points): 8 s on 4 vCPUs (AMD EPYC).", "Together these used 37 vCPU-minutes."]}}